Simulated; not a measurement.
{"formula": "Na3MgIn3Br8", "space_group": "R-3m", "property": "spin–orbit splittings at the band edges", "method": {"name": "r²SCAN with spin–orbit coupling", "program": "dft", "known_error": "In our tests on 11 semiconductors with no atom heavier than tellurium, r²SCAN's split-off energies were typically 5% under the measured ones (in Carrier and Wei, arXiv:cond-mat/0403409), while its gaps are usually too narrow, and its spin splittings have had only one test against measurement (Sakano et al., arXiv:1205.3005)."}, "notes": ["The bands, and so the gap, were made self-consistent with spin–orbit coupling, with no atom moved.", "The crystal has an inversion, which with time reversal keeps every level twofold, so no band's spins are split.", "Coordinates of k are in the reciprocal axes of the conventional cell.", "The remaining notes are on the crystal's structure and ground state.", "The gap of a halide in r²SCAN+rVV10 is typically 25 to 35% too narrow, by our tests."], "structure": {"cell": {"a": 8.378, "c": 23.089}, "sites": [["Na", "9d", 0.5, 0, 0.5], ["Mg", "3b", 0, 0, 0.5], ["In", "9e", 0.5, 0, 0], ["Br", "6c", 0, 0, 0.238], ["Br", "18h", 0.1538, 0.8462, 0.5667]], "relaxed_in": "r²SCAN+rVV10", "starting_structure": "a calculated one from the Alexandria database"}, "values": {"r²SCAN_gap_without_the_coupling_eV": 2.44, "r²SCAN_gap_with_the_coupling_eV": 2.41, "valence_top_at": "zone-boundary point k = (0, 0, 1.5)", "conduction_bottom_at": "Γ", "valence_spin_splitting_meV": 0, "valence_spin_splitting_coefficient_α_eV_Å": 0, "conduction_spin_splitting_meV": 0, "conduction_spin_splitting_coefficient_α_eV_Å": 0}, "ground_state": {"method": "r²SCAN+rVV10", "program": "dft", "energy_above_hull_meV_per_atom": 51, "magnetic_order": "none"}, "notes_on_the_results": {"notes": ["Without the coupling, neither edge is a threefold level that lies clear of the other bands, so no split-off energy is given."]}, "run_times": {"this_property": ["r²SCAN single point, 2 runs (15 atoms): 11 s (25 k-points) and 20 s (108 k-points) on 4 vCPUs (Intel Xeon).", "r²SCAN single point with band energies (15 atoms, 25 k-points, bands at 36 k-points): 8 s on 16 vCPUs (Intel Xeon).", "r²SCAN single point with band energies (15 atoms, 25 k-points, bands at 24 k-points): 24 s on 4 vCPUs (Intel Xeon).", "r²SCAN+SOC single point with band energies (15 atoms, 25 k-points, with a search for the band edges over many further k-points): 18 s on 16 vCPUs (Intel Xeon).", "Together these used 11 vCPU-minutes."]}}